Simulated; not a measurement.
{"series": "Core levels of the products of the adsorption of the carboxylic acids, RCOOH, on amorphous SiO₂ with 2.1 OSiMe₃ and 2.1 OH per nm²", "what_changes": "the group R", "about": "These values are gathered from the members' own records, and the series may have further members that aren't given here. A pair of members is compared in the methods that have both. The methods disagree on it if two put it in opposite orders, each by more than any stated margin, and it's otherwise too close to tell if one is within that margin. Signs are counted likewise. A percentage is null where the mean size is within the margin. Agreement between methods doesn't show that they're right.", "quantities": [{"quantity": "O 1s binding energy from the clean face's vacuum level, in eV", "methods_and_checks": ["Plane-wave PAW DFT in VASP 6.6.1, as the difference of total energies with and without a core hole, corrected on a surface for the hole's periodic images. Each functional takes the same structure, which r²SCAN+rVV10 in our DFT code relaxed, mostly from a learned potential's proposal. Each element's binding energies are tied to one measured line, so the functionals' agreement on their size shows little, and it's their changes between members that test them. The runs have a frozen core, and on our test molecules r²SCAN's 2p shifts of Al, Si, P and S were on average 6 to 7% larger than all-electron PySCF's, by up to 0.6 eV, and some metals' were off by as large a share or more. A small shift whose initial- and final-state parts nearly cancel can be off by a larger one. A member with unlike atoms of an element gives the sort that its note names. Unless the quantity names an element, that atom can be of another element from one member to the next, as the one that binds comes first. Outside metals each face has its own zero, its vacuum level, so a change of binding energy between faces includes that of their potentials, and spectra wouldn't show it as it stands. Members can differ in their site and coverage, and their own records have the known errors."], "members": [{"member": "HCOOH", "note": "1s of O in CH2O2, bonded to C, and to Si of the surface; its sort is unchecked against measurements", "r²SCAN": 536.65, "HSE06": 536.62, "PBEsol": 536.68}, {"member": "AcOH", "note": "1s of O in C2H4O2, bonded to C, and to Si of the surface; its sort is unchecked against measurements", "r²SCAN": 536.53, "HSE06": 536.51, "PBEsol": 536.57}, {"member": "EtCOOH", "note": "1s of O in C3H6O2, bonded to C, and to Si of the surface; its sort is unchecked against measurements", "r²SCAN": 536.56, "HSE06": 536.53, "PBEsol": 536.59}, {"member": "tBuCOOH", "note": "1s of O in C5H10O2, bonded to C, and to Si of the surface; its sort is unchecked against measurements", "r²SCAN": 536.35, "HSE06": 536.32, "PBEsol": 536.4}, {"member": "CF3COOH", "note": "1s of O in C2HF3O2, bonded to C, and to Si of the surface; its sort is unchecked against measurements", "r²SCAN": 537.09, "HSE06": 537.07, "PBEsol": 537.09}], "agreement": {"margin": 0.1, "all methods": {"on_each_member's_sign": {"agree": 5, "disagree": 0}, "on_each_pair's_order": {"agree": 8, "disagree": 0, "too_close_to_tell": 2}}, "HSE06 against r²SCAN": {"on_each_member's_sign": {"agree": 5, "disagree": 0}, "on_each_pair's_order": {"agree": 8, "disagree": 0, "too_close_to_tell": 2}, "mean_difference": -0.026, "mean_absolute_difference_as_percent_of_the_mean_size": 0.0, "mean_absolute_difference_in_changes_between_members_as_percent_of_their_mean_size": 1.9}, "PBEsol against r²SCAN": {"on_each_member's_sign": {"agree": 5, "disagree": 0}, "on_each_pair's_order": {"agree": 8, "disagree": 0, "too_close_to_tell": 2}, "mean_difference": 0.03, "mean_absolute_difference_as_percent_of_the_mean_size": 0.0, "mean_absolute_difference_in_changes_between_members_as_percent_of_their_mean_size": 6.9}}}, {"quantity": "shift of the named atom's line from the free molecule's, in eV", "methods_and_checks": ["Plane-wave PAW DFT in VASP 6.6.1, as the difference of total energies with and without a core hole, corrected on a surface for the hole's periodic images. Each functional takes the same structure, which r²SCAN+rVV10 in our DFT code relaxed, mostly from a learned potential's proposal. Each element's binding energies are tied to one measured line, so the functionals' agreement on their size shows little, and it's their changes between members that test them. The runs have a frozen core, and on our test molecules r²SCAN's 2p shifts of Al, Si, P and S were on average 6 to 7% larger than all-electron PySCF's, by up to 0.6 eV, and some metals' were off by as large a share or more. A small shift whose initial- and final-state parts nearly cancel can be off by a larger one. A member with unlike atoms of an element gives the sort that its note names. Unless the quantity names an element, that atom can be of another element from one member to the next, as the one that binds comes first. Outside metals each face has its own zero, its vacuum level, so a change of binding energy between faces includes that of their potentials, and spectra wouldn't show it as it stands. Members can differ in their site and coverage, and their own records have the known errors."], "members": [{"member": "HCOOH", "note": "1s of O in CH2O2, bonded to C, and to Si of the surface; counted from free HCOOH's O bonded to C; its sort is unchecked against measurements", "HSE06": -2.25, "PBEsol": -2.28}, {"member": "AcOH", "note": "1s of O in C2H4O2, bonded to C, and to Si of the surface; counted from free AcOH's O bonded to C; its sort is unchecked against measurements", "HSE06": -1.69, "PBEsol": -1.69}, {"member": "EtCOOH", "note": "1s of O in C3H6O2, bonded to C, and to Si of the surface; counted from free EtCOOH's O bonded to C; its sort is unchecked against measurements", "HSE06": -1.53, "PBEsol": -1.53}, {"member": "tBuCOOH", "note": "1s of O in C5H10O2, bonded to C, and to Si of the surface; counted from free tBuCOOH's O bonded to C; its sort is unchecked against measurements", "HSE06": -1.52, "PBEsol": -1.52}, {"member": "CF3COOH", "note": "1s of O in C2HF3O2, bonded to C, and to Si of the surface; counted from free CF3COOH's O bonded to C; its sort is unchecked against measurements", "HSE06": -2.42, "PBEsol": -2.39}]}, {"quantity": "C 1s binding energy from the clean face's vacuum level, in eV", "methods_and_checks": ["Plane-wave PAW DFT in VASP 6.6.1, as the difference of total energies with and without a core hole, corrected on a surface for the hole's periodic images. Each functional takes the same structure, which r²SCAN+rVV10 in our DFT code relaxed, mostly from a learned potential's proposal. Each element's binding energies are tied to one measured line, so the functionals' agreement on their size shows little, and it's their changes between members that test them. The runs have a frozen core, and on our test molecules r²SCAN's 2p shifts of Al, Si, P and S were on average 6 to 7% larger than all-electron PySCF's, by up to 0.6 eV, and some metals' were off by as large a share or more. A small shift whose initial- and final-state parts nearly cancel can be off by a larger one. A member with unlike atoms of an element gives the sort that its note names. Unless the quantity names an element, that atom can be of another element from one member to the next, as the one that binds comes first. Outside metals each face has its own zero, its vacuum level, so a change of binding energy between faces includes that of their potentials, and spectra wouldn't show it as it stands. Members can differ in their site and coverage, and their own records have the known errors."], "members": [{"member": "HCOOH", "note": "1s of C in CH2O2, bonded to H and 2 O, and to C of the surface; its sort is unchecked against measurements", "r²SCAN": 292.65, "HSE06": 292.72, "PBEsol": 292.56}, {"member": "AcOH", "note": "1s of C in C2H4O2, bonded to 2 O and C, and to C of the surface; its sort is unchecked against measurements", "r²SCAN": 292.72, "HSE06": 292.83, "PBEsol": 292.69}, {"member": "EtCOOH", "note": "1s of C in C3H6O2, bonded to 2 O and C, and to C of the surface; its sort is unchecked against measurements", "r²SCAN": 292.62, "HSE06": 292.73, "PBEsol": 292.59}, {"member": "tBuCOOH", "note": "1s of C in C5H10O2, bonded to 2 O and C, and to C of the surface; its sort is unchecked against measurements", "r²SCAN": 292.33, "HSE06": 292.45, "PBEsol": 292.31}, {"member": "CF3COOH", "note": "1s of C in C2HF3O2, bonded to 2 O and C, and to C of the surface; its sort is unchecked against measurements", "r²SCAN": 293.48, "HSE06": 293.62, "PBEsol": 293.39}], "agreement": {"margin": 0.1, "all methods": {"on_each_member's_sign": {"agree": 5, "disagree": 0}, "on_each_pair's_order": {"agree": 7, "disagree": 0, "too_close_to_tell": 3}}, "HSE06 against r²SCAN": {"on_each_member's_sign": {"agree": 5, "disagree": 0}, "on_each_pair's_order": {"agree": 7, "disagree": 0, "too_close_to_tell": 3}, "mean_difference": 0.11, "mean_absolute_difference_as_percent_of_the_mean_size": 0.0, "mean_absolute_difference_in_changes_between_members_as_percent_of_their_mean_size": 6.2}, "PBEsol against r²SCAN": {"on_each_member's_sign": {"agree": 5, "disagree": 0}, "on_each_pair's_order": {"agree": 7, "disagree": 0, "too_close_to_tell": 3}, "mean_difference": -0.052, "mean_absolute_difference_as_percent_of_the_mean_size": 0.0, "mean_absolute_difference_in_changes_between_members_as_percent_of_their_mean_size": 8.3}}}, {"quantity": "shift from the substrate's own line, of a surface atom that the species has changed, in eV", "methods_and_checks": ["Plane-wave PAW DFT in VASP 6.6.1, as the difference of total energies with and without a core hole, corrected on a surface for the hole's periodic images. Each functional takes the same structure, which r²SCAN+rVV10 in our DFT code relaxed, mostly from a learned potential's proposal. Each element's binding energies are tied to one measured line, so the functionals' agreement on their size shows little, and it's their changes between members that test them. The runs have a frozen core, and on our test molecules r²SCAN's 2p shifts of Al, Si, P and S were on average 6 to 7% larger than all-electron PySCF's, by up to 0.6 eV, and some metals' were off by as large a share or more. A small shift whose initial- and final-state parts nearly cancel can be off by a larger one. A member with unlike atoms of an element gives the sort that its note names. Unless the quantity names an element, that atom can be of another element from one member to the next, as the one that binds comes first. Outside metals each face has its own zero, its vacuum level, so a change of binding energy between faces includes that of their potentials, and spectra wouldn't show it as it stands. Members can differ in their site and coverage, and their own records have the known errors."], "members": [{"member": "HCOOH", "note": "2p3/2 of surface Si bonded to O and 2 C, and to O of the species; its sort is unchecked against measurements", "r²SCAN": -2.11, "HSE06": -2.13, "PBEsol": -1.98}, {"member": "AcOH", "note": "2p3/2 of surface Si bonded to O and 2 C, and to O of the species; its sort is unchecked against measurements", "r²SCAN": -2.19, "HSE06": -2.2, "PBEsol": -2.05}, {"member": "EtCOOH", "note": "2p3/2 of surface Si bonded to O and 2 C, and to O of the species; its sort is unchecked against measurements", "r²SCAN": -2.17, "HSE06": -2.19, "PBEsol": -2.04}, {"member": "tBuCOOH", "note": "2p3/2 of surface Si bonded to O and 2 C, and to O of the species; its sort is unchecked against measurements", "r²SCAN": -2.26, "HSE06": -2.27, "PBEsol": -2.13}, {"member": "CF3COOH", "note": "2p3/2 of surface Si bonded to O and 2 C, and to O of the species; its sort is unchecked against measurements", "r²SCAN": -1.99, "HSE06": -2.01, "PBEsol": -1.87}], "agreement": {"margin": 0.1, "all methods": {"on_each_member's_sign": {"agree": 5, "disagree": 0}, "on_each_pair's_order": {"agree": 5, "disagree": 0, "too_close_to_tell": 5}}, "HSE06 against r²SCAN": {"on_each_member's_sign": {"agree": 5, "disagree": 0}, "on_each_pair's_order": {"agree": 5, "disagree": 0, "too_close_to_tell": 5}, "mean_difference": -0.016, "mean_absolute_difference_as_percent_of_the_mean_size": 0.7, "mean_absolute_difference_in_changes_between_members_as_percent_of_their_mean_size": 4.8}, "PBEsol against r²SCAN": {"on_each_member's_sign": {"agree": 5, "disagree": 0}, "on_each_pair's_order": {"agree": 5, "disagree": 0, "too_close_to_tell": 5}, "mean_difference": 0.13, "mean_absolute_difference_as_percent_of_the_mean_size": 6.1, "mean_absolute_difference_in_changes_between_members_as_percent_of_their_mean_size": 6.5}}}]}